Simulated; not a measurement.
{"formula": "K4TlF5", "space_group": "I4/m", "property": "electric field gradients and quadrupole couplings", "method": {"name": "r²SCAN", "program": "dft", "known_error": "In our tests on 74 crystals, 83 quadrupole couplings of various elements lay typically 10% from the measured ones, and within 25% four times in five, though small ones can be far off."}, "notes": ["The gradients are for atoms at rest. Vzz is the tensor's principal value of largest size. A coupling is the size of eQVzz/h, for the isotope's tabulated quadrupole moment Q (Stone, IAEA, INDC(NDS)-0833, 2021). A site's number counts its element's sites in the structure's order.", "Spin–orbit coupling is left out, which can move the gradients at and beside Tl. In our tests it moved some heavy elements' by next to nothing, and Bi's in Bi₂Se₃ by over half.", "We haven't compared a gradient at Tl with measurement, so the known error doesn't cover it.", "The remaining notes are on the crystal's structure and ground state.", "Without spin–orbit coupling, the gap in r²SCAN of a halide of Tl or Pb is typically about 10% too narrow.", "With spin–orbit coupling a gap in r²SCAN is usually too narrow, so it needn't be nearer the real one than the gap without."], "structure": {"cell": {"a": 8.493, "c": 5.373}, "sites": [["K", "8h", 0.199, 0.3972, 0], ["Tl", "2a", 0, 0, 0], ["F", "2b", 0, 0, 0.5], ["F", "8h", 0.1034, 0.6919, 0]], "relaxed_in": "r²SCAN", "starting_structure": "a calculated one from the Alexandria database"}, "values": {"sites": {"K": {"Vzz_1e21_V_per_m2": -0.45, "asymmetry": 0.14, "Vzz_axis": "at right angles to c (towards a neighbouring F)", "isotope": "39K", "quadrupole_coupling_size_MHz": 0.661, "highest_NQR_line_MHz": 0.331}, "Tl": {"Vzz_1e21_V_per_m2": -3.51, "asymmetry": 0.0}, "F1": {"Vzz_1e21_V_per_m2": 1.76, "asymmetry": 0.0}, "F2": {"Vzz_1e21_V_per_m2": 0.85, "asymmetry": 0.13}}}, "ground_state": {"method": "r²SCAN", "program": "dft", "energy_above_hull_meV_per_atom": 11, "magnetic_order": "none"}, "notes_on_the_results": {"notes": ["Among the atoms of K, Vzz lies along 2 different directions."]}, "run_times": {"this_property": ["r²SCAN single point with electric field gradients (10 atoms, 180 k-points): 5 s on 4 vCPUs (AMD EPYC)."]}}